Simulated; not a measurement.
{"formula": "Ba2GaSe4", "space_group": "P2_1/c", "property": "refractive index and optical absorption", "method": {"name": "r²SCAN+rVV10 by independent particles, moved to HSE06's gap, without excitons, local fields, phonons or spin–orbit coupling", "program": "dft", "known_error": "In our tests on 54 crystals with direct gaps over 1.2 eV, it missed the refractive index measured below the gap by 3% on average, while Abbe numbers were about a quarter too high, and absorption near the edge was often only half the measured."}, "notes": ["Local fields, which are strong in a molecule or a molecular ion, would lower the index most along its bonds, and can halve the birefringence.", "The onsets share the error of HSE06's gap. In our tests on 150 semiconductors to which it gave 1 to 4 eV, HSE06 missed the measured gap by 0.3 eV on average, and was up to about 1 eV too narrow in ionic ones.", "Coordinates of k are in the reciprocal axes of the conventional cell.", "The remaining notes are on the crystal's structure and ground state.", "The gap in r²SCAN+rVV10 is typically 20 to 30% too narrow, by our tests."], "caution": "Some of these results are doubtful; see the notes after them.", "structure": {"cell": {"a": 13.229, "b": 6.438, "c": 20.62, "beta": 104.36}, "sites": [["Ba", "4e", 0.0264, 0.2316, 0.1873], ["Ba", "4e", 0.1188, 0.2373, 0.4621], ["Ba", "4e", 0.3534, 0.7437, 0.451], ["Ba", "4e", 0.3929, 0.2353, 0.2839], ["Ga", "4e", 0.1964, 0.6826, 0.6], ["Ga", "4e", 0.3858, 0.1767, 0.5982], ["Se", "4e", 0.0809, 0.7264, 0.1653], ["Se", "4e", 0.1092, 0.7355, 0.4823], ["Se", "4e", 0.1868, 0.049, 0.3255], ["Se", "4e", 0.1879, 0.0795, 0.8248], ["Se", "4e", 0.2289, 0.1893, 0.1261], ["Se", "4e", 0.3727, 0.6953, 0.1161], ["Se", "4e", 0.3844, 0.2461, 0.4852], ["Se", "4e", 0.4571, 0.7354, 0.3214]], "relaxed_in": "r²SCAN+rVV10", "starting_structure": "a calculated one from the Materials Project"}, "values": {"refractive_index_at_long_wavelengths": 2.35, "electronic_permittivity": 5.51, "refractive_index_at_589_nm": 2.49, "refractive_index_at_589_nm_by_polarisation": {"nearly perpendicular to the ab plane": 2.41, "at 4° from a": 2.48, "along b": 2.58}, "birefringence_at_long_wavelengths": 0.067, "birefringence_at_589_nm": 0.165, "abbe_number": null, "onset_of_direct_absorption_at_1_per_μm_eV": 1.96, "onset_above_band_gap_eV": 0.05, "onset_of_direct_absorption_at_10_per_μm_eV": 3.78, "direct_absorption_at_589_nm_per_μm": 1.2, "efficiency_of_an_ideal_solar_cell_0.5_μm_thick_by_direct_absorption_percent": 18.4}, "ground_state": {"method": "r²SCAN+rVV10", "program": "dft", "energy_above_hull_meV_per_atom": 0, "magnetic_order": "none"}, "notes_on_the_results": {"notes": ["Every transition is moved up by 0.62 eV, which makes the least direct gap 1.91 eV, as in HSE06. That is also its band gap.", "The transition across r²SCAN+rVV10's least direct gap, at the zone-boundary point k = (0, 0.5, 0), is weak: its Kane energy 2|p|²/m is 0.14 eV, as a mean over polarisations. Several states lie at each end, and the Kane energy is summed over those at one end. The first transition at that point whose mean Kane energy is 1 eV or more lies 2.24 eV higher.", "Some polarisation reaches 1 per μm at 1.92 eV, and at 2.69 eV all of them do, a spread of 0.78 eV. The first polarisation lies nearly perpendicular to the ab plane and the last at 33° from c, 43° apart. In between, the strongest absorption falls back to 1.8 per μm, at 2.25 eV.", "Up to 9 eV, the mean ε₂, smoothed by 0.1 eV, has a peak of 9.3 at 6.3 eV.", "Light of 589 nm lies above the direct gap, so the index there is the real part of a complex one, which we haven't tested and which can change fast with the wavelength. The mean index rises by 0.0412 from 656 to 486 nm, for an Abbe number of 36.1, which doesn't count, since the crystal absorbs at or near those wavelengths.", "Sunlight (AM1.5G) offers 16.7 mA/cm² above the band gap of 1.91 eV, of which a film 500 nm thick on a mirror, with no reflection at its front, absorbs 12.5. With only the radiative loss of a perfect absorber with that gap, a film's efficiency would be 18.4%."]}, "run_times": {"this_property": ["HSE06 single point with band energies (56 atoms, 4 k-points, bands at 1 k-point): 1.8 min on 32 vCPUs (AMD EPYC).", "r²SCAN+rVV10 single point with independent-particle optics (56 atoms, 15 k-points, 375 empty bands, k·p interpolation between the k-points): 21 min on 32 vCPUs (AMD EPYC).", "r²SCAN+rVV10 single point with independent-particle optics (56 atoms, 15 k-points, 1 k-point for the optics, 167 empty bands): 2.6 min on 16 vCPUs (Intel Xeon).", "Together these used 13 vCPU-hours."]}}